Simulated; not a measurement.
{"material": "amorphous SiO₂/largely crystalline HfO₂ with an oxide layer of 75% Ga and 25% Pr", "family": "dipole layers between amorphous silica and largely crystalline hafnia", "design": {"dopant": "Ga", "codopant": "Pr", "share": 25}, "added_cations_1e14_per_cm2": {"Ga": 5.44, "Pr": 1.81}, "method": "Learned potentials made this structure. NEP89 quenched the two films, and PET-MAD relaxed them, and then, with every mass set to 25 u, melted the middle of the stack at 5000 K, held it at 3200 K for 4.5 ps, cooled it to 1400 K in 9 ps and then to 100 K, and relaxed it. r²SCAN in our DFT code at 500 eV (PAW, Γ point, dipole correction) then relaxed it for up to 12 steps, towards 0.12 eV/Å. Atoms tagged 0 stayed where the potentials put them, and those tagged 2 moved as one body. The undoped stacks' and crystalline oxides' values were calculated beforehand in our DFT code, with the same PAW files. A threshold shift is the vacuum step of a blank, which is the same stack with a layer of HfO₂, less this stack's. The learned potential is poor for open 4f shells, so it melted La in place of Pr, and only the DFT relaxation tells the two apart. There Pr is trivalent, with its 4f electrons held in the core, so their levels are left out of the gap.", "check_against_measurements": "This method missed its check: for six elements, differences between mean shifts were 0.32 V off, where 0.25 was allowed and predicting no change gives 0.44. That supports a large change's direction, and not its size. The other quantities are unchecked. No measured shift was compared for Ga. No measured shift was compared for Pr.", "limits": "There is no silicon channel, gate metal or fixed charge, and the layer was put at the interface by hand. The potentials have no explicit long-range electrostatics. PET-MAD's energies favour large dipoles more than r²SCAN's do, so it probably exaggerates differences between layers. The slab's free faces can set its gap. The melt's height is fixed by an assumed volume for each oxide, which the added thickness mostly repeats.", "note": "This is one small glass. Its step scatters from glass to glass by 0.6 to 1.2 V, depending on the layer, so only the mean of many is a prediction. A state's shares are as our DFT code divides it among the atoms, and another division would give other shares.", "caution": "Some of these results are doubtful; see the notes after them.", "zero_of_the_shifts": "The blank only adds HfO₂ to HfO₂, which should shift nothing, yet its vacuum step lies 0.26 ± 0.05 V from that of the stack with no layer, for an unknown cause. So the zero of these shifts is unsure by about that much, and those from the blank were mostly more negative than the measured ones. This layer's mean shift is negative from the blank and positive from the stack with no layer, so the calculation doesn't show which way it moves a threshold.", "threshold_shift_of_all_cells_V": {"mean": -0.034, "standard_error": 0.068, "cells": 127, "mean_from_the_stack_with_no_layer": 0.227}, "r2SCAN": {"vacuum_step_hafnia_less_silica_eV": -1.664, "slab_gap_eV": 3.953, "highest_filled_state_shares": {"O": 0.95, "Si": 0.0, "Hf": 0.01, "Ga": 0.04, "Pr": 0.0}, "lowest_empty_state_shares": {"O": 0.44, "Si": 0.0, "Hf": 0.53, "Ga": 0.02, "Pr": 0.01}, "threshold_shift_V": 0.398, "largest_force_left_eV_per_angstrom": 0.105, "dopants": {"Ga": {"effective_coordination_number": 4.15, "oxygen_bond_angstrom": 1.876, "share_of_its_oxygens_on_Si": 0.52, "share_of_its_oxygens_on_Hf": 0.43}, "Pr": {"effective_coordination_number": 5.81, "oxygen_bond_angstrom": 2.475, "share_of_its_oxygens_on_Si": 0.54, "share_of_its_oxygens_on_Hf": 0.62}}, "Si_O_Si_bridges": 40, "oxygens_on_one_Si": 16, "O_O_bonds": 0}, "structure_from_the_learned_potentials": {"cell_angstrom": [10.5, 10.5, 29.0], "elements": "O O Si O O O O O O Si Si O Si Si Si O O O Si O O O Si O O O Si Si O O Si O O O Si O Si O O Si O O O O O Si O Si O Si Si O O Si Si Si O O O O O Si O O O O Si Si O O O O Hf O O Hf Hf O O Hf O O O Hf O O O O O O O O O Hf O O O Hf Hf O O Hf O Hf O O Hf O Hf O Hf O O O Hf O Hf Hf O O O O O Hf Hf O Hf Hf Hf Hf O O O O O O Hf O O O O Hf O O Ga O Ga O Ga O O O Ga O O Pr O O O Ga O Ga O Pr", "tags": "01111011100000101111101111100001011011100010001001100011011011101101010121122121111122211211222211222111122221212111122222112112111111221122222211111111111111111111", "positions_angstrom": [[4.499, 5.243, 8.242], [1.943, 2.884, 10.047], [6.819, 4.119, 13.265], [7.461, 3.504, 18.565], [3.793, 9.401, 12.476], [5.368, 9.921, 8.071], [6.052, 5.576, 12.734], [10.031, 10.386, 10.554], [9.882, 5.163, 10.873], [0.792, 3.009, 8.892], [7.914, 2.068, 6.618], [8.447, 5.785, 8.751], [2.76, 0.124, 5.877], [0.438, 2.083, 6.107], [9.026, 6.314, 10.183], [2.792, 8.955, 5.464], [6.352, 8.678, 17.255], [9.761, 7.77, 10.218], [0.336, 1.915, 16.456], [7.637, 6.532, 11.011], [1.524, 8.744, 11.224], [0.823, 3.657, 5.722], [6.175, 5.957, 11.105], [6.055, 1.186, 10.096], [6.03, 0.353, 12.616], [8.245, 1.486, 11.516], [1.925, 2.19, 11.569], [3.788, 9.513, 8.265], [1.086, 4.467, 8.173], [6.609, 2.054, 5.612], [2.963, 7.455, 6.295], [5.066, 6.965, 10.443], [4.731, 3.863, 5.987], [0.324, 1.996, 12.018], [4.258, 5.635, 9.79], [4.02, 1.155, 5.459], [2.15, 5.784, 11.997], [9.905, 8.84, 12.761], [5.99, 8.26, 13.355], [8.201, 5.135, 7.294], [9.337, 1.757, 5.864], [6.716, 5.608, 6.725], [1.555, 4.27, 12.252], [8.079, 3.522, 7.322], [2.84, 0.066, 7.496], [6.01, 0.874, 8.487], [5.435, 4.642, 10.456], [5.057, 2.26, 6.145], [9.622, 5.495, 6.524], [9.74, 1.453, 10.91], [6.641, 1.482, 11.598], [3.342, 8.028, 7.772], [1.396, 0.926, 5.417], [5.08, 5.308, 6.712], [2.83, 9.699, 11.191], [7.897, 0.798, 16.387], [7.493, 1.018, 7.808], [2.386, 0.707, 11.104], [2.845, 2.316, 12.936], [1.676, 6.366, 6.312], [2.764, 5.728, 10.444], [5.162, 9.673, 13.304], [9.907, 2.513, 9.675], [4.261, 6.503, 5.914], [3.649, 9.434, 9.849], [4.795, 10.02, 14.873], [0.707, 5.04, 6.661], [10.384, 8.928, 11.213], [0.707, 1.94, 7.689], [3.332, 6.273, 12.945], [5.08, 1.998, 7.758], [6.272, 2.886, 12.351], [9.061, 4.64, 22.044], [5.357, 2.108, 19.554], [5.618, 9.997, 19.923], [3.809, 2.053, 23.149], [7.309, 2.054, 23.151], [0.826, 6.544, 12.686], [5.558, 6.002, 23.524], [3.765, 5.511, 16.364], [2.111, 10.181, 19.934], [5.877, 7.388, 19.636], [3.46, 8.235, 17.66], [10.472, 5.366, 16.129], [0.305, 8.776, 21.768], [9.062, 3.198, 23.573], [3.809, 8.776, 21.765], [1.902, 6.32, 16.296], [9.64, 2.012, 19.487], [3.813, 6.054, 21.566], [1.593, 8.843, 15.151], [0.436, 8.625, 18.213], [7.303, 8.774, 21.766], [9.054, 9.888, 22.051], [7.307, 6.056, 21.566], [9.054, 0.754, 23.524], [2.753, 2.157, 18.895], [0.06, 7.112, 19.543], [5.557, 9.892, 22.054], [7.313, 3.526, 21.758], [2.058, 3.195, 23.567], [0.246, 0.148, 19.288], [4.919, 6.847, 15.408], [7.193, 5.665, 19.309], [8.462, 7.332, 19.106], [0.309, 6.056, 21.564], [5.562, 4.642, 22.042], [5.558, 0.757, 23.53], [0.306, 7.299, 23.154], [8.99, 9.809, 19.948], [3.807, 7.3, 23.154], [4.677, 3.671, 17.189], [9.053, 8.444, 23.578], [5.518, 4.747, 20.025], [6.918, 3.953, 16.628], [1.965, 7.417, 20.018], [7.14, 8.915, 19.08], [0.307, 2.052, 23.148], [2.057, 6.0, 23.52], [3.811, 3.524, 21.756], [2.057, 0.753, 23.521], [0.305, 0.805, 21.565], [6.419, 5.727, 17.466], [7.416, 1.806, 19.55], [7.304, 7.3, 23.155], [9.125, 4.84, 19.989], [0.204, 3.782, 19.225], [2.057, 9.887, 22.049], [3.882, 0.614, 19.312], [3.813, 7.158, 19.556], [1.992, 4.324, 19.976], [0.395, 3.409, 17.208], [4.215, 0.363, 17.344], [1.466, 1.946, 15.31], [3.815, 0.805, 21.567], [2.057, 8.443, 23.577], [3.96, 3.703, 19.158], [0.697, 0.751, 17.508], [7.304, 0.806, 21.568], [0.309, 3.525, 21.754], [5.554, 8.447, 23.583], [2.061, 4.639, 22.042], [9.058, 6.002, 23.522], [5.56, 3.2, 23.569], [10.124, 4.842, 12.667], [0.219, 5.689, 18.234], [0.487, 7.988, 13.981], [8.55, 4.958, 16.223], [1.686, 8.18, 16.83], [0.265, 4.352, 14.427], [3.179, 4.123, 15.103], [8.005, 9.916, 15.599], [4.697, 9.23, 16.625], [6.675, 1.843, 16.112], [8.368, 4.419, 13.151], [4.237, 1.938, 15.493], [3.578, 5.612, 18.403], [9.241, 1.717, 16.127], [6.143, 4.035, 14.726], [1.818, 3.376, 14.082], [7.66, 0.481, 18.055], [4.858, 6.817, 13.597], [9.852, 7.084, 15.211], [7.572, 7.721, 15.454]]}, "structure_after_r2SCAN": {"cell_angstrom": [10.5, 10.5, 29.0], "elements": "O O Si O O O O O O Si Si O Si Si Si O O O Si O O O Si O O O Si Si O O Si O O O Si O Si O O Si O O O O O Si O Si O Si Si O O Si Si Si O O O O O Si O O O O Si Si O O O O Hf O O Hf Hf O O Hf O O O Hf O O O O O O O O O Hf O O O Hf Hf O O Hf O Hf O O Hf O Hf O Hf O O O Hf O Hf Hf O O O O O Hf Hf O Hf Hf Hf Hf O O O O O O Hf O O O O Hf O O Ga O Ga O Ga O O O Ga O O Pr O O O Ga O Ga O Pr", "tags": "01111011100000101111101111100001011011100010001001100011011011101101010121122121111122211211222211222111122221212111122222112112111111221122222211111111111111111111", "positions_angstrom": [[4.499, 5.243, 8.242], [1.974, 2.83, 10.001], [6.777, 4.129, 13.153], [7.41, 3.413, 18.355], [3.832, 9.286, 12.417], [5.368, 9.921, 8.071], [6.073, 5.62, 12.664], [10.067, 10.384, 10.45], [9.871, 5.159, 10.818], [0.792, 3.009, 8.892], [7.914, 2.068, 6.618], [8.447, 5.785, 8.751], [2.76, 0.124, 5.877], [0.438, 2.083, 6.107], [9.055, 6.342, 10.141], [2.792, 8.955, 5.464], [6.294, 8.603, 17.096], [9.822, 7.772, 10.1], [0.29, 1.822, 16.251], [7.69, 6.64, 10.991], [1.535, 8.717, 11.183], [0.823, 3.657, 5.722], [6.241, 6.026, 11.049], [6.06, 1.179, 10.08], [6.043, 0.343, 12.56], [8.277, 1.444, 11.502], [1.971, 2.131, 11.511], [3.788, 9.513, 8.265], [1.086, 4.467, 8.173], [6.609, 2.054, 5.612], [2.963, 7.455, 6.295], [5.076, 6.995, 10.43], [4.731, 3.863, 5.987], [0.378, 1.917, 11.978], [4.306, 5.637, 9.783], [4.02, 1.155, 5.459], [2.14, 5.733, 11.948], [9.876, 8.829, 12.636], [6.048, 8.232, 13.268], [8.201, 5.135, 7.294], [9.337, 1.757, 5.864], [6.716, 5.608, 6.725], [1.528, 4.228, 12.172], [8.079, 3.522, 7.322], [2.84, 0.066, 7.496], [6.01, 0.874, 8.487], [5.556, 4.692, 10.388], [5.057, 2.26, 6.145], [9.622, 5.495, 6.524], [9.765, 1.428, 10.876], [6.672, 1.466, 11.557], [3.342, 8.028, 7.772], [1.396, 0.926, 5.417], [5.08, 5.308, 6.712], [2.853, 9.641, 11.164], [7.846, 0.706, 16.15], [7.493, 1.018, 7.808], [2.452, 0.656, 11.076], [2.908, 2.315, 12.854], [1.676, 6.366, 6.312], [2.81, 5.687, 10.421], [5.206, 9.635, 13.21], [9.911, 2.534, 9.682], [4.261, 6.503, 5.914], [3.684, 9.384, 9.838], [4.778, 9.994, 14.742], [0.707, 5.04, 6.661], [10.403, 8.926, 11.112], [0.707, 1.94, 7.689], [3.311, 6.174, 12.929], [5.08, 1.998, 7.758], [6.266, 2.88, 12.254], [9.001, 4.532, 21.819], [5.297, 2.009, 19.351], [5.534, 9.888, 19.707], [3.75, 1.945, 22.924], [7.25, 1.946, 22.926], [0.816, 6.51, 12.611], [5.499, 5.894, 23.299], [3.764, 5.462, 16.2], [2.052, 10.09, 19.718], [5.829, 7.283, 19.461], [3.411, 8.22, 17.53], [10.434, 5.327, 15.983], [0.246, 8.669, 21.543], [9.002, 3.09, 23.348], [3.749, 8.668, 21.54], [1.882, 6.279, 16.14], [9.579, 1.915, 19.278], [3.754, 5.946, 21.341], [1.568, 8.818, 14.999], [0.372, 8.536, 18.022], [7.244, 8.667, 21.541], [8.994, 9.781, 21.826], [7.248, 5.948, 21.341], [8.995, 0.646, 23.299], [2.69, 2.085, 18.692], [0.002, 7.02, 19.354], [5.497, 9.784, 21.829], [7.254, 3.418, 21.533], [1.999, 3.087, 23.342], [0.186, 0.046, 19.067], [4.854, 6.897, 15.278], [7.135, 5.576, 19.084], [8.402, 7.233, 18.85], [0.25, 5.948, 21.339], [5.502, 4.534, 21.818], [5.498, 0.649, 23.305], [0.246, 7.191, 22.929], [8.926, 9.708, 19.73], [3.748, 7.192, 22.929], [4.666, 3.587, 17.004], [8.994, 8.336, 23.353], [5.485, 4.635, 19.81], [6.888, 3.866, 16.436], [1.899, 7.333, 19.838], [7.079, 8.812, 18.904], [0.248, 1.945, 22.923], [1.997, 5.892, 23.295], [3.752, 3.416, 21.531], [1.998, 0.646, 23.296], [0.246, 0.697, 21.34], [6.34, 5.655, 17.24], [7.362, 1.718, 19.331], [7.244, 7.192, 22.93], [9.063, 4.74, 19.77], [0.156, 3.68, 19.018], [1.997, 9.779, 21.824], [3.812, 0.537, 19.084], [3.75, 7.12, 19.357], [1.936, 4.24, 19.762], [0.326, 3.312, 17.009], [4.17, 0.321, 17.129], [1.435, 1.863, 15.124], [3.756, 0.697, 21.342], [1.998, 8.335, 23.352], [3.919, 3.62, 18.944], [0.656, 0.662, 17.307], [7.245, 0.698, 21.342], [0.25, 3.417, 21.529], [5.495, 8.339, 23.358], [2.002, 4.531, 21.818], [8.998, 5.894, 23.297], [5.5, 3.092, 23.344], [10.1, 4.832, 12.594], [0.186, 5.596, 18.061], [0.437, 7.97, 13.86], [8.506, 4.92, 16.084], [1.656, 8.126, 16.663], [0.208, 4.274, 14.314], [3.111, 4.062, 15.007], [7.924, 9.816, 15.38], [4.659, 9.17, 16.447], [6.648, 1.78, 15.85], [8.33, 4.415, 13.064], [4.215, 1.89, 15.287], [3.549, 5.552, 18.222], [9.208, 1.6, 15.898], [6.04, 4.037, 14.584], [1.778, 3.329, 13.964], [7.602, 0.422, 17.82], [4.816, 6.857, 13.466], [9.806, 7.04, 15.069], [7.493, 7.59, 15.333]]}, "notes_on_the_results": {"known_limit": "Where our DFT code holds a lanthanide's 4f shell in the core, it uses pslibrary's PAW files with an added f projector. That projector was set by agreement with VASP, so a repeat in VASP isn't wholly independent. "}, "run_times": ["melt and quench of 2 cells with the learned potential PET-MAD, 64 runs (164 atoms): 2,189 to 5,315 s each on 4 vCPUs (AMD EPYC, Intel Xeon).", "r²SCAN relaxation in our DFT code, 127 runs (164 atoms): 112 to 1,288 s each on 16 vCPUs (AMD EPYC, Intel Xeon).", "HSE06 single point in our DFT code, 4 runs (164 atoms): 423 to 804 s each on 16 vCPUs (AMD EPYC, Intel Xeon).", "r²SCAN relaxation in our DFT code (164 atoms): 599 s on 16 vCPUs (AMD EPYC)."]}